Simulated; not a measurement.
{"formula": "NiCo2O4", "space_group": "Imma", "property": "magnetic moments under pressure", "method": {"name": "r²SCAN+U (U = 2.4 eV on Ni and 2.3 eV on Co), from cells of slightly less and more volume with the shape and atoms relaxed, at 0 K", "program": "dft", "known_error": "In our tests of r²SCAN on three strongly magnetic metals, the net moment's fall with pressure was within 12% of the measured one in two of them, but three times too small in YFe₂, and in 29 crystals whose d ln m/d ln V was 1 or more, another meta-GGA found no magnetic order in half, and typically differed by a factor of two in the rest."}, "notes": ["The remaining notes are on the crystal's structure and ground state.", "r²SCAN+U can choose the wrong magnetic order, or give one to a crystal that really has none."], "caution": "Some of these results are doubtful; see the notes after them.", "values": {"log_moment_slope_with_log_volume": 0.85, "hydrostatic_bulk_modulus_GPa": 205}, "structure": {"cell": {"a": 5.718, "b": 5.698, "c": 8.297}, "sites": [["Ni", "4c", 0.25, 0.25, 0.25], ["Co", "4a", 0, 0, 0], ["Co", "4e", 0, 0.25, 0.6297], ["O", "8h", 0, 0.0237, 0.229], ["O", "8i", 0.2227, 0.25, 0.0036]], "relaxed_in": "r²SCAN+U (U = 2.4 eV on Ni and 2.3 eV on Co)", "starting_structure": "a calculated one from the Materials Project"}, "ground_state": {"method": "r²SCAN+U", "program": "dft", "energy_above_hull_meV_per_atom": 32, "magnetic_order": "ferromagnetic"}, "notes_on_the_results": {"notes": ["With 2% less and more volume (steps of 0.02 in ln V), and the shape and atoms relaxed, in the same magnetic order, the pressure changes by +4.31 and −3.90 GPa, which is a bulk modulus of 205 GPa. Each 1% of volume changes a by 0.35%, b by 0.33% and c by 0.32%.", "The integral of the spin density's size, which is 0.64 μB per atom, changes by −1.47% when squeezed and by +1.94% when stretched, so d ln m/d ln V is 0.85. The net moment doesn't change.", "Its elastic constants didn't settle whether the structure is mechanically stable, and these results are for it with its symmetry kept.", "The remaining notes are on the crystal's structure and ground state.", "Another structure of this formula, one from the Materials Project in space group Imma too but with its atoms arranged differently, lies 12 meV per atom below the crystal.", "The crystal comes out as a metal with its U, which suits insulators: a U favours moments, and an order of charges or orbitals that would open a gap can be missed."]}, "run_times": {"this_property": ["r²SCAN+U relaxation in a fixed cell, 6 runs (14 atoms, 9×9×9 k-mesh, spin-polarised): from 21 s (2 steps) to 2.3 min (4 steps) on 16 vCPUs, summing to 5.0 min."]}}